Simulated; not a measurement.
{"formula": "K3YPu2O9", "space_group": "P-3m1", "property": "relaxed structure and formation energy", "method": {"name": "r²SCAN", "program": "dft", "known_error": "On compounds of Pa to Cm in our tests, with or without rVV10, it missed over 50 measured formation enthalpies by 0.07 to 0.08 eV per atom and 147 volumes by 2.2% on average."}, "notes": ["A learned potential took the relaxation's first steps, and DFT finished it. No distortion of lower symmetry was looked for, except any that an order of spins or orbitals brings, so the crystal may be unstable against one.", "The values with spin–orbit coupling rest on a further run, with no atom moved and the spins started along c. All the others leave it out. With Pa to Cm we haven't tested the coupling's effect on the formation energy against measurement, and it can differ much between functionals and between programs.", "The hull is built from a list of measured and predicted phases of these elements, in the same method. Most of those were relaxed by a learned potential and then loosely by DFT, which in a few left the potential's cell as it was.", "In our tests the cohesive energies of 22 transition metals missed by 0.4 eV per atom on average, and a compound carries its elements' errors in proportion.", "In our tests the cohesive energies of Th to Cm missed by up to 1 eV per atom.", "The density takes Pu's mass number as 244.", "A label such as K1 counts that element's sites, in the structure's order.", "The formation energy is relative to bcc K, hcp Y (ferromagnetic in r²SCAN, unlike the real metal; the moments lower that metal by about 40 meV per Y atom), distorted δ-Pu (not its usual form, antiferromagnetic in r²SCAN, unlike the real metal) and O₂ molecules.", "Our list of phases has no other structure of this formula, so none was compared.", "A partly filled 5f shell has several states in r²SCAN, and a calculation can end in one that is up to 0.1 eV per atom above the lowest, with another gap and another ranking of the magnetic orders.", "The moments on plutonium are the spins alone, without the orbital moment, which opposes the spin and is usually as large or larger. The real moments on plutonium, and their order, may be quite different, or they may vanish.", "Plutonium has no stable isotope, so this crystal is radioactive.", "With spin–orbit coupling a gap in r²SCAN is usually too narrow, so it needn't be nearer the real one than the gap without.", "r²SCAN can choose the wrong magnetic order, or give one to a crystal that really has none."], "values": {"formation_energy_eV_per_atom": -2.727, "energy_above_hull_meV_per_atom": 44, "cohesive_energy_eV_per_atom": 5.31, "band_gap_eV": 0.91, "gap_is_direct": false, "least_direct_gap_eV": 0.95, "density_g_per_cm3": 6.0, "volume_Å3_per_atom": 15.46, "magnetic_order": "ferrimagnetic", "kind_of_order_is_decided_in_this_method": true, "net_moment_μB_per_formula_unit": 2.0, "formation_energy_with_spin_orbit_eV_per_atom": -2.794, "band_gap_with_spin_orbit_eV": 0.59, "dimensions_of_bonding": 3, "is_polar": false, "nearest_neighbours_Å": {"Pu–O": 2.01, "Y–O": 2.25, "K–O": 3.0}, "neighbours": {"K1": "12 O (6 at 3.00 and 6 at 3.01 Å) [KO₁₂ cuboctahedron]", "K2": "12 O (9 at 3.01 and 3 at 3.03 Å) [KO₁₂ cuboctahedron]", "Y": "6 O at 2.25 Å [YO₆ octahedron]", "Pu": "6 O (3 at 2.01 and 3 at 2.14 Å) [PuO₆ octahedron]", "O1": "2 Pu at 2.14 Å (180° apart) and 4 K (2 at 3.01 and 2 at 3.03 Å)", "O2": "1 Pu at 2.01 Å, 1 Y at 2.25 Å and 4 K (1 at 3.00 and 3 at 3.01 Å)"}, "shortest_distances_of_other_pairs_Å": {"K–Pu": 3.65, "K–Y": 3.68}, "lowest_mixture_of_other_formulas": [{"formula": "K2PuO4", "space_group": "I4/mmm", "share_of_atoms": 0.544, "formation_energy_eV_per_atom": -2.475, "structure_is_from": "the Materials Project"}, {"formula": "K2Pu2O7", "space_group": "P-1", "share_of_atoms": 0.244, "formation_energy_eV_per_atom": -2.639, "structure_is_by_analogy": true}, {"formula": "Y6PuO12", "space_group": "R-3", "share_of_atoms": 0.211, "formation_energy_eV_per_atom": -3.687, "structure_is_by_analogy": true}], "energy_above_that_mixture_meV_per_atom": 44}, "structure": {"cell": {"a": 6.024, "c": 7.38}, "sites": [["K", "1a", 0, 0, 0], ["K", "2d", "1/3", "2/3", 0.337], ["Y", "1b", 0, 0, 0.5], ["Pu", "2d", "1/3", "2/3", 0.8319], ["O", "3e", 0.5, 0, 0], ["O", "6i", 0.1749, 0.8251, 0.6776]], "relaxed_in": "r²SCAN", "before_relaxation": {"source": "a calculated one from the Alexandria database", "space_group": "P-3m1", "cell": {"a": 6.06, "c": 7.433}, "sites": [["K", "1a", 0, 0, 0], ["K", "2d", "1/3", "2/3", 0.3383], ["Y", "1b", 0, 0, 0.5], ["Pu", "2d", "1/3", "2/3", 0.8353], ["O", "3e", 0.5, 0, 0], ["O", "6i", 0.1751, 0.8249, 0.6789]]}}, "notes_on_the_results": {"notes": ["Through its 6 O, Y shares corners with 6 Pu. Through its 6 O, Pu shares corners with 3 Y and 3 Pu (Pu–O–Pu 180°). That count leaves out K.", "In its magnetic order, a distortion shifts atoms by up to 0.10 Å, which is averaged out in the structure that is given. Before that averaging, half of Pu has 6 O (3 at 1.98 and 3 at 2.03 Å) and half has 6 O (3 at 2.03 and 3 at 2.24 Å).", "The band gap is indirect, from M to H. Both edges of the gap belong to the majority spin. The least direct gap within one spin lies at M. r²SCAN puts the filled 5f levels of plutonium too high and the empty ones too low, so the real gap may be much wider than r²SCAN's, as it was by 1.5 to 2 eV in our tests of three dioxides."]}, "run_times": {"relaxation_and_ground_state": ["The learned potential PET-OMat, first guess at the structure, which DFT may not use (15 atoms): 7 s on 4 vCPUs (Intel Xeon).", "r²SCAN single point, 13 runs (15 atoms): from 14 s (100 k-points, light settings) to 2.1 min (4×4×4 k-mesh, spin-polarised, light settings) on 4 vCPUs, summing to 12 min.", "r²SCAN single point, 17 runs (spin-polarised): from 9 s (30 atoms, 50 k-points, light settings) to 4.4 min (30 atoms, 72 k-points, light settings) on 16 vCPUs, summing to 16 min.", "r²SCAN relaxation, 7 runs (spin-polarised): from 48 s (15 atoms, 144 k-points, 6 steps) to 6.5 min (15 atoms, 144 k-points, 9 steps) on 16 vCPUs, summing to 20 min.", "r²SCAN single point with band energies, 3 runs (15 atoms, 144 k-points, spin-polarised): from 29 s (bands at 28 k-points) to 44 s (bands at 75 k-points) on 16 vCPUs (Intel Xeon), summing to 1.9 min.", "r²SCAN single point with band energies (15 atoms, 4×4×4 k-mesh, bands at 15 k-points, spin-polarised): 40 s on 4 vCPUs (AMD EPYC).", "r²SCAN+SOC single point with band energies, 2 runs (15 atoms, 4×4×4 k-mesh): 90 s (bands at 15 k-points) and 4.1 min (with a search for the band edges over many further k-points) on 16 vCPUs (Intel Xeon).", "Together these used 13 vCPU-hours."]}}